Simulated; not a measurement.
{"formula": "Nb5Te4", "space_group": "I4/m", "property": "dilute substitutional solute", "of": {"solute": "Ir"}, "method": {"name": "r²SCAN supercell, relaxed in a fixed cell and corrected for its strain", "program": "dft", "known_error": "In pure non-magnetic metals, plain r²SCAN missed 22 measured heats of solution by 0.13 eV on average and up to 0.5, 32 changes of volume by 0.6 Å³ and up to 3.8, with transition metals' the worst, and 18 bindings with a vacancy by 0.07 eV and up to 0.2, and all three heats at saturation were 0.3 to 0.7 eV too high; no compound was checked."}, "notes": ["One atom of Ir took the place of one of Nb or Te in a supercell of 54 atoms that repeats every 10.4 Å, and the atoms were relaxed in the fixed cell. Each of three unlike sites was calculated.", "An element's sites are numbered in the order in which the structure lists them.", "The values leave out spin–orbit coupling.", "The remaining notes are on the crystal's structure and ground state.", "A real form can lie above another if it is made at high pressure or temperature. DFT can also misrank two forms, as r²SCAN puts rutile above anatase, and hcp Co above bcc."], "values": {"replaces": "Nb", "site": ["Nb", "2a", 0, 0, 0], "heat_of_solution_from_its_element_eV": 0.33, "chemical_potential_of_the_replaced_atom_for_that_heat_from_its_element_eV": 0.0, "heat_of_solution_at_saturation_eV": 2.34, "change_of_volume_Å3_per_solute_atom": 5.2}, "structure": {"cell": {"a": 10.377, "c": 3.709}, "sites": [["Nb", "2a", 0, 0, 0], ["Nb", "8h", 0.3131, 0.382, 0], ["Te", "8h", 0.0624, 0.2844, 0]], "relaxed_in": "r²SCAN", "starting_structure": "a measured one from the Crystallography Open Database"}, "ground_state": {"method": "r²SCAN", "program": "dft", "energy_above_hull_meV_per_atom": 17, "magnetic_order": "none"}, "notes_on_the_results": {"notes": ["Its heat of solution on Nb1 is 0.33 eV, counted from fcc Ir (space group Fm-3m). That is for the growth of the host that favours the solute most, with a chemical potential, counted from the element at 0 K, of 0.00 eV for Nb, in equilibrium with elemental Nb. The heat would be 0.76 eV on Te and 0.90 eV on Nb2, in the growth that favours each. At saturation the heat on Nb1 is 2.34 eV, with chemical potentials, counted from the elements at 0 K, of −2.01 eV for Ir and 0.00 eV for Nb, in equilibrium with elemental Nb and solid Nb₁₅Ir from our own calculations. That heat depends on how stable solid Nb₁₅Ir really is, for which only a predicted structure was used. The higher the heat at saturation, the less dissolves.", "With the Ir on Nb1, relaxing moves the nearest atoms: 8 Nb by 0.03 to 0.40 Å inwards; 4 Te by 0.22 Å outwards. The Ir ends 0.41 Å off the site, and as nearest neighbours has 9 Nb at 2.68 to 3.03 Å and 4 Te at 3.24 to 3.29 Å. By the cell's stress and the host's bulk modulus, each atom of Ir would swell the crystal by 5.2 Å³, or 23% of a mean atom's volume. Relaxed again without the solute, the supercell stays 0.10 eV above the undistorted crystal, so the solute is set against the undistorted one, with only 0.05 eV taken off for that. The Ir has next to no moment.", "On Te the Ir would change the volume by +0.0 Å³, ends 0.53 Å off the site, and has 6 Nb at 2.48 to 2.87 Å. On Nb2 it would change the volume by +6.9 Å³, and has 4 Nb at 2.70 to 2.90 Å and 5 Te at 2.74 to 3.22 Å.", "No site between the atoms was calculated. Each cell was relaxed again after the Ir had been pushed 0.3 Å off its place, so that no symmetry could hold it. That lowered the cell's energy by 0.34 eV for the lone Ir on Nb1, and the results above are for that form. A lower form may still have been missed. Zero-point motion and the entropy of vibrations are left out.", "The remaining notes are on the crystal's structure and ground state.", "The crystal lies 17 meV per atom above another structure of this formula, one from the Materials Project in space group I4/m too, with much the same sites but 8% larger in volume."]}, "run_times": {"this_property": ["Choice of a supercell: 3 s on 16 vCPUs (AMD EPYC).", "r²SCAN single point (9 atoms, 768 k-points): 9 s on 16 vCPUs (AMD EPYC).", "r²SCAN single point, 12 runs: from 11 s (9 atoms, 768 k-points) to 3.7 min (54 atoms, 128 k-points) on 16 vCPUs (AMD EPYC), summing to 22 min.", "r²SCAN relaxation in a fixed cell, 10 runs (54 atoms, 3×3×3 k-mesh): from 38 s (7 steps) to 3.2 min (8 steps) on 16 vCPUs (AMD EPYC), summing to 21 min.", "Together these used 11 vCPU-hours.", "Its runs, timed or not, include those on the perfect crystal, but not any shared ones behind its elements' energies and its competing phases."]}}